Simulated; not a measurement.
{"property": "XPS core-level shifts at a defect", "host": "silicon", "formula": "Si", "space_group": "Fd-3m", "defect": "N on a site of Si", "symbol": "N_Si(-1)", "charge": -1, "series": ["Core-level shifts of the host's atoms around a guest on a site of Si in silicon"], "method": "Every value is calculated by DFT, and not measured, in the plane-wave PAW program VASP 6.6.1. The cell has 216 sites, on a lattice from r²SCAN in our DFT code, with one mean-value k-point, a cutoff of 410 eV and the PAW files N and Si_GW. The start is the lowest state of this charge in an earlier search of many sites, shapes and spins, in r²SCAN and HSE06. Its relaxation is in the meta-GGA r²SCAN, as a closed shell. That state's bonds, charges and core levels are used to choose at most three atoms, within 5.5 Å of the defect. On that structure, r²SCAN, the screened hybrid HSE06 and the GGA PBEsol give each one's binding energy as the difference of two total energies (ΔSCF), without and with a whole core hole. Its electron leaves the cell, the valence electrons relax, and the atoms and the other core electrons are held. The hole has no spin, and there is no spin–orbit coupling. Such an energy holds a constant of the PAW file, so only its shift is given, from a reference in the same supercell. Our own code aligns each cell with the perfect one by its far atoms' core levels, and takes out the potential of a charged defect's images, as Kumagai and Oba's point charges (Phys. Rev. B 89, 195205) in the crystal's calculated static permittivity. The warm-ups start from neutral atoms' density, which in a charged cell draws a harmless warning from VASP's mixer (BRMIX).", "definitions": "A positive shift is to a higher binding energy. It's that between two peaks of one sample, with one Fermi level, in the limit of few defects. A defect that moves the Fermi level also moves all the peaks together, which isn't counted. A charged defect's own potential is counted, with no screening by free carriers or by a nearby defect of the other sign. The initial-state part is from the Kohn–Sham core level in the ground state, and the screening part is the rest, which is negative where the electrons screen the hole better than at the reference. The final state is the one that an SCF with a closed shell reached, and there are no satellites, widths or intensities. Few atoms lie beside a dilute defect, so a shift doesn't show that its peak could be seen. A small v is a vacancy.", "lab_check": "This method missed its lab check, whose mark was a mean miss of 25%. On 36 shifts of a host's atom with one or two known bonds changed, r²SCAN's mean miss was 0.63 eV, or 56% of the measured shifts' mean size (59% in HSE06 and 52% in PBEsol). Of the 34 that were measured at 0.3 eV or more, it gave 33 the right sign and 1 almost no shift, but it gave the smaller shift of Si–H in silicon the wrong sign. All are lines of O, C, Si, Ge or As, so no metal's line was checked, and none was measured at a lone defect in a bulk crystal. They are of the same bond at a surface, at an interface or in a film, where its strain, screening and charge differ. Our shift was too large in 13 of the 14 where our defect was charged (mostly O–H), and too small in 15 of the 22 where it was neutral. On 6 shifts between two forms of a guest, mostly in heavily doped or implanted samples, r²SCAN's mean miss was 2.55 eV (89%), with every sign right. Most of that miss is from two shifts in SiO₂ between forms of opposite charge, which it made about 2.5 times too large.", "known_error": "In our tests in r²SCAN, a cell about twice as large moved 35 shifts at 16 charged defects by a mean 0.02 eV (1.5% of their mean size) and at most 0.08, and 12 shifts at 6 neutral ones by a mean 0.04 eV (6%) and at most 0.15, at a deep defect in silicon. A cutoff of 600 eV with harder PAW files for the light elements moved 20 shifts by a mean 0.01 eV (0.7%). Like atoms' core levels in the perfect cells differ by up to 0.04 eV, and mostly by under 0.01, so a shift of under 0.1 eV means little. Searching 61 defects again, with three times the random moves, found a lower state at 7 of their 183 stable charges (4%).", "notes": ["N's own line isn't given, as this defect is the reference for N's other forms in this crystal.", "With one k-point, atoms that should be alike beside a deep defect in silicon can differ in their places and shifts, and the most shifted of them is the one given. ", "In our tests on a few gas molecules, the frozen core of this PAW file for Si made Si 2p shifts about 10% larger than all-electron ΔSCF's in PySCF with bonds to F or Cl, and about 20% with bonds to O."], "lines": [{"line": "Si 2p", "atom": "Si3", "which": "the Si whose bonds the defect changes most, or one of several such, which is on or near a site of its own, 1.8 Å from the nearest part of the defect", "neighbours_in_r²SCAN": "1 N at 1.83 Å and 3 Si at 2.35 to 2.43 Å", "against": "the line of Si in the perfect crystal", "shift_eV": {"r²SCAN": 0.64, "HSE06": 0.67, "PBEsol": 0.56}, "agreement_between_methods": "The three methods agree on the sign. They span 0.11 eV, or 18% of their mean size.", "parts_in_r²SCAN_eV": {"initial_state": 0.58, "screening": 0.06}, "alignment_and_images_included_in_r²SCAN_eV": -0.24, "reference_sites_in_r²SCAN": [{"neighbours": "4 Si at 2.36 Å"}]}, {"line": "Si 2p", "atom": "Si5", "which": "of the Si at and around the defect, the one with the largest initial-state shift, which is on or near a site of its own, 3.1 Å from the nearest part of the defect", "neighbours_in_r²SCAN": "3 Si at 2.32 to 2.33 Å", "against": "the line of Si in the perfect crystal", "shift_eV": {"r²SCAN": -1.36, "HSE06": -1.4, "PBEsol": -1.15}, "agreement_between_methods": "The three methods agree on the sign. They span 0.25 eV, or 19% of their mean size.", "parts_in_r²SCAN_eV": {"initial_state": -1.05, "screening": -0.31}, "alignment_and_images_included_in_r²SCAN_eV": -0.23, "reference_sites_in_r²SCAN": [{"neighbours": "4 Si at 2.36 Å"}]}], "structure_in_r²SCAN": {"shape": "One N lies 0.76 Å from a 4-fold site of Si, with 3 Si at 1.83 Å.", "largest_force_eV_per_Å": 0.03, "triplet_above_the_closed_shell_at_this_structure_and_k_point_eV": 0.59, "nearest_and_most_shifted_atoms": {"columns": "atom, x, y and z (Å from the defect's middle), and initial-state shift (eV; Si 2p) from its own site in the perfect crystal, or for one of the defect's own atoms from its reference", "rows": ["N1 0.000 0.000 0.000 –", "Si2 1.438 0.793 0.800 +0.58", "Si3 -0.800 0.793 -1.438 +0.58", "Si4 -0.792 -1.451 0.792 +0.58", "Si5 1.765 -1.792 -1.765 -1.05", "Si6 -2.291 2.282 -0.394 -0.35", "Si7 0.394 2.282 2.292 -0.35", "Si8 -2.287 -0.406 2.287 -0.35", "Si9 3.021 2.153 -0.443 -0.11", "Si10 0.443 2.153 -3.020 -0.11", "Si11 3.017 -0.455 2.157 -0.10", "Si12 -2.157 -0.455 -3.017 -0.10", "Si13 -2.155 -3.026 -0.450 -0.10", "Si14 0.450 -3.026 2.156 -0.10", "Si15 -0.956 3.665 0.956 -0.28", "Si16 -3.675 0.945 0.955 -0.28", "Si17 3.156 -0.539 -3.156 -0.47", "Si18 3.163 -3.174 -0.527 -0.49", "Si19 0.527 -3.174 -3.163 -0.49"]}, "primitive_cell_Å": ["0.0000 2.7221 -2.7221", "-2.7221 -2.7221 0.0000", "0.0000 2.7221 2.7221"], "supercell_matrix": [[-3, -6, -3], [-3, 0, 3], [-3, 0, -3]], "nearest_image_Å": 16.3}, "run_times": ["r²SCAN relaxation in VASP, with core levels and a triplet's single point (216 atoms): 1,553 s on 16 vCPUs (AMD EPYC).", "r²SCAN relaxation of the perfect cell in VASP, with core levels and Bader charges (216 atoms): 645 s on 16 vCPUs (AMD EPYC).", "r²SCAN single point in VASP, and its Bader charges in critic2 (216 atoms): 600 s on 16 vCPUs (AMD EPYC).", "r²SCAN single points without a core hole and with each, in VASP, from a semilocal warm-up, 2 runs (216 atoms): 972 to 1,444 s each on 16 vCPUs (AMD EPYC).", "HSE06 single point without a core hole, in VASP, from a semilocal warm-up, 2 runs (216 atoms): 1,399 to 1,710 s each on 16 vCPUs (AMD EPYC).", "HSE06 single point with a core hole, in VASP, from a semilocal warm-up, 3 runs (216 atoms): 1,314 to 2,828 s each on 16 vCPUs (AMD EPYC).", "PBEsol single points without a core hole and with each, in VASP, from a semilocal warm-up, 2 runs (216 atoms): 415 to 1,216 s each on 16 vCPUs (AMD EPYC).", "PBEsol single point without a core hole, in VASP, from a semilocal warm-up (216 atoms): 205 s on 16 vCPUs (AMD EPYC)."]}